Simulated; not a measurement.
{"material": "amorphous SiO₂/largely crystalline HfO₂ with an oxide layer of Li, at 10.9×10¹⁴ cations/cm²", "family": "thinner and thicker dipole layers between amorphous silica and largely crystalline hafnia", "design": {"dopant": "Li", "codopant": null, "share": 50, "cations": 12}, "added_cations_1e14_per_cm2": {"Li": 10.88}, "method": "Learned potentials made this structure. NEP89 quenched the two films, and PET-MAD relaxed them, and then, with every mass set to 25 u, melted the middle of the stack at 5000 K, held it at 3200 K for 4.5 ps, cooled it to 1400 K in 9 ps and then to 100 K, and relaxed it. r²SCAN at 500 eV (PAW, Γ point, dipole correction) then relaxed it for up to 12 steps, towards 0.12 eV/Å. Atoms tagged 0 stayed where the potentials put them, and those tagged 2 moved as one body. The undoped stacks' and crystalline oxides' values were calculated beforehand in the DFT code, with the same PAW files. A threshold shift is the vacuum step of a blank, which is the same stack with a layer of HfO₂, less this stack's. The blank's layer has as many cations as this one. What HSE06 adds to the blank is taken from a blank with eight. No cell was tested for whether bonds still join the silica to the hafnia.", "check_against_measurements": "At this dose the method failed its check. With La, Al and Y, mean shifts from the blank were 0.37 V off, where predicting no shift gives 0.29, though the three came out in the measured order. From the stack with no layer, which wasn't the check's zero, they were 0.20 V off. The measured values were interpolated or scaled from other doses, and the other elements and quantities are unchecked at this one. No measured shift was compared for Li.", "limits": "There is no silicon channel, gate metal or fixed charge, and the layer was put at the interface by hand. The potentials have no explicit long-range electrostatics. PET-MAD's energies favour large dipoles more than r²SCAN's do, so it probably exaggerates differences between layers. The slab's free faces can set its gap. The melt's height is fixed by an assumed volume for each oxide, which the added thickness mostly repeats.", "note": "This is one small glass. Its step scatters from glass to glass by 0.6 to 1.2 V, depending on the layer, so only the mean of many is a prediction. A state's shares are as the DFT code divides it among the atoms, and another division would give other shares.", "zero_of_the_shifts": "The blank only adds HfO₂ to HfO₂, which should shift nothing, yet its vacuum step lies 0.41 ± 0.05 V from that of the stack with no layer, for an unknown cause. So the zero of these shifts is unsure by about that much, and those from the blank were mostly more negative than the measured ones.", "threshold_shift_of_all_cells_V": {"mean": -1.073, "standard_error": 0.085, "cells": 125, "mean_from_the_stack_with_no_layer": -0.671}, "r2SCAN": {"vacuum_step_hafnia_less_silica_eV": -0.906, "slab_gap_eV": 3.471, "highest_filled_state_shares": {"O": 0.93, "Si": 0.02, "Hf": 0.01, "Li": 0.04}, "lowest_empty_state_shares": {"O": 0.43, "Si": 0.0, "Hf": 0.56, "Li": 0.01}, "threshold_shift_V": -0.978, "largest_force_left_eV_per_angstrom": 0.076, "dopants": {"Li": {"effective_coordination_number": 3.19, "oxygen_bond_angstrom": 1.947, "share_of_its_oxygens_on_Si": 0.57, "share_of_its_oxygens_on_Hf": 0.63}}, "Si_O_Si_bridges": 42, "oxygens_on_one_Si": 12, "O_O_bonds": 0}, "structure_from_the_learned_potentials": {"cell_angstrom": [10.5, 10.5, 28.0], "elements": "O O O Si O O O Si Si Si O O O O Si O O O O O O O O O O Si Si O O O Si Si O Si O O Si O O O Si Si Si O Si O O Si O O O O O O O O Si O Si O O Si Si O Si O Si Si O Si O O O Hf O O Hf O O Hf O O O Hf O O Hf Hf Hf O O Hf Hf O O O Hf Hf O O O O O O O Hf O Hf Hf Hf O O O O O O O Hf O O Hf O O Hf O Hf O O O Hf Hf O Hf O O O O O O O O Hf Hf O O O O Li O O Li Li Li Li O Li Li Li Li Li Li Li", "tags": "100111011010110110000010100110101110001000001010011100100010110000110111221221111112122221112211212222122111121212221111221121111111212112222121111111111111111111", "positions_angstrom": [[8.705, 0.338, 11.811], [8.244, 7.063, 5.12], [1.873, 1.411, 6.939], [1.387, 1.621, 14.316], [2.531, 0.485, 14.38], [2.49, 6.27, 10.071], [1.326, 9.439, 7.208], [7.552, 4.219, 13.611], [9.596, 2.535, 9.517], [7.905, 9.722, 8.415], [6.337, 1.513, 11.58], [9.821, 8.393, 6.398], [5.586, 7.417, 12.442], [0.145, 1.246, 13.316], [4.308, 3.884, 6.328], [2.862, 0.928, 11.525], [5.116, 3.577, 10.362], [9.495, 9.501, 8.745], [7.973, 9.884, 5.205], [5.726, 4.216, 5.605], [7.394, 2.097, 5.472], [3.8, 10.243, 7.433], [9.17, 1.501, 17.555], [7.485, 3.846, 7.522], [7.622, 5.808, 9.506], [7.238, 3.66, 5.909], [0.405, 1.994, 6.688], [0.061, 1.864, 10.681], [3.81, 4.741, 14.713], [1.698, 5.361, 7.675], [4.608, 8.608, 12.907], [2.68, 9.256, 8.056], [2.508, 3.743, 9.973], [2.4, 9.95, 11.183], [8.127, 1.963, 9.825], [7.784, 0.582, 7.535], [1.443, 4.853, 6.145], [3.001, 4.612, 5.634], [4.559, 2.866, 12.919], [8.394, 4.509, 5.13], [8.338, 4.94, 8.379], [3.43, 1.327, 7.329], [1.965, 6.646, 8.614], [0.536, 7.417, 8.671], [3.36, 3.914, 13.468], [4.382, 4.26, 7.932], [9.461, 4.13, 9.365], [0.031, 8.687, 7.801], [7.431, 8.528, 7.377], [2.376, 9.709, 9.564], [3.742, 8.22, 14.31], [3.325, 8.818, 11.851], [0.649, 3.451, 6.052], [0.347, 5.81, 5.341], [7.127, 10.018, 9.815], [4.195, 2.248, 6.241], [9.213, 5.822, 5.656], [9.158, 5.789, 7.283], [5.697, 3.015, 11.756], [9.852, 1.128, 5.808], [0.55, 5.066, 11.485], [10.323, 0.668, 11.85], [8.248, 0.815, 5.981], [3.086, 7.684, 7.996], [8.273, 8.459, 5.962], [10.147, 2.132, 8.084], [2.037, 5.012, 10.995], [3.961, 3.442, 9.263], [3.798, 1.894, 8.801], [7.538, 0.792, 10.755], [0.756, 9.887, 11.544], [3.072, 4.917, 12.229], [9.177, 0.993, 20.604], [5.253, 9.83, 21.305], [7.339, 5.98, 17.353], [3.979, 2.687, 22.503], [5.452, 6.151, 20.992], [7.887, 9.173, 17.277], [9.61, 7.674, 20.018], [1.132, 6.395, 17.083], [8.495, 7.707, 14.787], [1.763, 6.868, 19.07], [5.006, 2.651, 18.909], [2.873, 7.713, 22.249], [9.013, 4.872, 13.59], [1.085, 4.363, 20.81], [5.346, 2.617, 20.962], [7.807, 0.951, 22.14], [0.415, 6.36, 20.792], [8.042, 0.289, 15.158], [6.532, 0.948, 17.522], [4.463, 0.685, 18.071], [2.633, 4.366, 22.112], [3.434, 9.668, 22.697], [9.037, 3.814, 20.316], [7.312, 6.571, 20.051], [0.014, 2.562, 21.069], [9.174, 9.276, 15.723], [6.052, 8.099, 21.794], [6.901, 5.938, 22.49], [3.839, 4.27, 20.467], [6.367, 4.336, 20.585], [0.662, 9.646, 15.962], [8.767, 9.472, 22.103], [1.178, 8.308, 21.339], [5.765, 4.586, 18.2], [0.812, 2.294, 19.066], [2.837, 9.42, 15.658], [7.968, 0.279, 18.713], [8.028, 7.572, 21.664], [2.83, 1.869, 17.616], [9.175, 2.62, 22.622], [10.186, 10.017, 18.62], [1.502, 2.696, 22.674], [1.603, 6.122, 22.553], [1.157, 0.704, 21.134], [7.688, 9.139, 19.804], [8.126, 7.502, 18.487], [2.837, 7.452, 16.656], [5.015, 6.484, 18.837], [10.264, 9.801, 20.541], [3.906, 7.74, 20.591], [6.372, 3.47, 16.71], [0.919, 0.867, 17.583], [6.19, 0.008, 22.88], [2.694, 3.587, 18.641], [4.903, 9.492, 19.085], [3.929, 4.606, 17.512], [9.053, 3.876, 16.338], [3.561, 7.934, 18.61], [7.842, 2.26, 16.142], [0.364, 5.744, 15.334], [7.939, 4.264, 21.988], [9.738, 7.102, 17.242], [6.47, 0.889, 20.576], [1.177, 4.521, 17.681], [0.772, 1.912, 15.79], [6.7, 2.703, 22.47], [9.331, 5.996, 22.0], [3.856, 0.891, 20.626], [4.058, 5.979, 22.511], [8.751, 5.784, 15.648], [2.732, 1.087, 22.273], [2.544, 9.858, 17.88], [2.006, 3.032, 13.75], [7.424, 2.704, 14.179], [6.863, 5.32, 14.616], [5.417, 4.329, 15.369], [4.525, 10.254, 16.288], [5.372, 9.988, 13.246], [6.85, 7.109, 13.761], [9.333, 5.404, 10.802], [6.371, 10.066, 16.068], [9.768, 3.434, 18.315], [6.795, 4.154, 12.147], [2.007, 1.95, 10.334], [0.287, 5.157, 13.355], [4.015, 0.839, 13.022], [6.93, 0.53, 13.527], [6.282, 6.374, 10.843], [3.682, 6.512, 15.042], [0.463, 3.812, 15.939]]}, "structure_after_r2SCAN": {"cell_angstrom": [10.5, 10.5, 28.0], "elements": "O O O Si O O O Si Si Si O O O O Si O O O O O O O O O O Si Si O O O Si Si O Si O O Si O O O Si Si Si O Si O O Si O O O O O O O O Si O Si O O Si Si O Si O Si Si O Si O O O Hf O O Hf O O Hf O O O Hf O O Hf Hf Hf O O Hf Hf O O O Hf Hf O O O O O O O Hf O Hf Hf Hf O O O O O O O Hf O O Hf O O Hf O Hf O O O Hf Hf O Hf O O O O O O O O Hf Hf O O O O Li O O Li Li Li Li O Li Li Li Li Li Li Li", "tags": "100111011010110110000010100110101110001000001010011100100010110000110111221221111112122221112211212222122111121212221111221121111111212112222121111111111111111111", "positions_angstrom": [[8.77, 0.289, 11.791], [8.244, 7.063, 5.12], [1.873, 1.411, 6.939], [1.477, 1.48, 14.328], [2.588, 0.31, 14.37], [2.473, 6.254, 10.078], [1.326, 9.439, 7.208], [7.659, 3.991, 13.604], [9.622, 2.524, 9.526], [7.905, 9.722, 8.415], [6.349, 1.415, 11.558], [9.821, 8.393, 6.398], [5.676, 7.358, 12.397], [0.22, 1.211, 13.306], [4.308, 3.884, 6.328], [2.913, 0.902, 11.526], [5.189, 3.531, 10.338], [9.495, 9.501, 8.745], [7.973, 9.884, 5.205], [5.726, 4.216, 5.605], [7.394, 2.097, 5.472], [3.8, 10.243, 7.433], [9.237, 1.204, 17.54], [7.485, 3.846, 7.522], [7.633, 5.815, 9.5], [7.238, 3.66, 5.909], [0.405, 1.994, 6.688], [0.107, 1.839, 10.673], [3.922, 4.624, 14.715], [1.698, 5.361, 7.675], [4.678, 8.527, 12.887], [2.68, 9.256, 8.056], [2.569, 3.736, 9.986], [2.459, 9.923, 11.182], [8.166, 1.924, 9.842], [7.784, 0.582, 7.535], [1.443, 4.853, 6.145], [3.001, 4.612, 5.634], [4.619, 2.808, 12.876], [8.394, 4.509, 5.13], [8.338, 4.94, 8.379], [3.43, 1.327, 7.329], [1.965, 6.646, 8.614], [0.536, 7.417, 8.671], [3.429, 3.826, 13.468], [4.382, 4.26, 7.932], [9.456, 4.117, 9.365], [0.031, 8.687, 7.801], [7.431, 8.528, 7.377], [2.38, 9.707, 9.56], [3.788, 8.063, 14.245], [3.42, 8.796, 11.808], [0.649, 3.451, 6.052], [0.347, 5.81, 5.341], [7.142, 9.981, 9.821], [4.195, 2.248, 6.241], [9.213, 5.822, 5.656], [9.158, 5.789, 7.283], [5.763, 2.936, 11.724], [9.852, 1.128, 5.808], [0.576, 4.965, 11.484], [10.386, 0.638, 11.842], [8.248, 0.815, 5.981], [3.086, 7.684, 7.996], [8.273, 8.459, 5.962], [10.147, 2.132, 8.084], [2.066, 4.98, 11.007], [4.006, 3.429, 9.266], [3.798, 1.894, 8.801], [7.584, 0.742, 10.761], [0.818, 9.847, 11.563], [3.076, 4.862, 12.265], [9.243, 0.672, 20.596], [5.32, 9.508, 21.297], [7.404, 5.716, 17.33], [4.046, 2.366, 22.494], [5.519, 5.829, 20.984], [7.966, 8.889, 17.265], [9.686, 7.36, 20.016], [1.219, 6.12, 17.071], [8.589, 7.455, 14.77], [1.861, 6.553, 19.062], [5.086, 2.351, 18.9], [2.939, 7.391, 22.241], [9.134, 4.596, 13.611], [1.151, 4.042, 20.801], [5.413, 2.295, 20.954], [7.873, 0.629, 22.132], [0.482, 6.038, 20.784], [8.114, 0.032, 15.142], [6.607, 0.676, 17.521], [4.52, 0.406, 18.072], [2.699, 4.044, 22.104], [3.5, 9.346, 22.689], [9.094, 3.481, 20.298], [7.39, 6.252, 20.042], [0.081, 2.24, 21.061], [9.239, 9.021, 15.712], [6.119, 7.777, 21.786], [6.968, 5.616, 22.481], [3.906, 3.949, 20.458], [6.434, 4.014, 20.577], [0.724, 9.41, 15.936], [8.833, 9.15, 22.094], [1.245, 7.986, 21.331], [5.802, 4.281, 18.178], [0.865, 2.0, 19.072], [2.895, 9.215, 15.637], [8.04, -0.02, 18.703], [8.094, 7.25, 21.656], [2.89, 1.605, 17.625], [9.242, 2.298, 22.614], [10.267, 9.72, 18.616], [1.568, 2.374, 22.666], [1.67, 5.8, 22.545], [1.223, 0.383, 21.126], [7.769, 8.834, 19.801], [8.199, 7.212, 18.488], [2.913, 7.216, 16.627], [5.098, 6.188, 18.819], [10.331, 9.479, 20.532], [3.973, 7.419, 20.582], [6.41, 3.2, 16.67], [0.983, 0.595, 17.577], [6.257, -0.314, 22.872], [2.716, 3.308, 18.65], [4.972, 9.19, 19.068], [3.954, 4.324, 17.529], [9.1, 3.61, 16.348], [3.657, 7.627, 18.593], [7.901, 1.998, 16.139], [0.456, 5.467, 15.34], [8.005, 3.942, 21.979], [9.82, 6.808, 17.25], [6.536, 0.567, 20.567], [1.197, 4.25, 17.704], [0.855, 1.707, 15.807], [6.767, 2.381, 22.462], [9.398, 5.675, 21.992], [3.923, 0.569, 20.618], [4.124, 5.657, 22.503], [8.825, 5.531, 15.661], [2.799, 0.765, 22.265], [2.614, 9.609, 17.864], [2.117, 2.901, 13.797], [7.484, 2.478, 14.169], [6.964, 5.109, 14.584], [5.524, 4.125, 15.325], [4.593, 10.003, 16.276], [5.426, 9.901, 13.273], [6.931, 6.905, 13.728], [9.354, 5.34, 10.842], [6.441, 9.813, 16.07], [9.836, 3.16, 18.323], [6.935, 3.985, 12.124], [2.064, 1.942, 10.341], [0.396, 4.919, 13.388], [4.084, 0.752, 13.021], [6.998, 0.407, 13.55], [6.345, 6.477, 10.78], [3.753, 6.379, 15.013], [0.497, 3.576, 15.971]]}, "run_times": ["melt and quench of 2 cells with the learned potential PET-MAD, 64 runs (162 atoms): 2,382 to 5,534 s each on 4 vCPUs (AMD EPYC, Intel Xeon).", "r²SCAN relaxation, 125 runs (162 atoms): 84 to 815 s each on 16 vCPUs (AMD EPYC, Intel Xeon).", "HSE06 single point, 4 runs (162 atoms): 413 to 590 s each on 16 vCPUs (AMD EPYC)."]}